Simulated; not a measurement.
{"formula": "CaNiTi2O6", "space_group": "C2/c", "property": "magnetic ordering temperature, exchange couplings and magnons", "method": {"name": "r²SCAN+U (U = 2.4 eV on Ni and 1.4 eV on Ti) fit to collinear orders' energies, with a classical Monte Carlo", "program": "The DFT code and UppASD 6.0.2", "known_error": "On oxides and fluorides with a U it was mostly too low, and came within a quarter of the measured ordering temperature for 7 of 9 in our first test but only 1 of 11 in a second, where it gave 0.1 to 2 times the measured one, and it was far too high for a ferromagnetic iodide."}, "notes": ["These values belong to the calculated collinear order, which may well not be the real one, and another order would have others.", "The couplings are from the energies of collinear orders, with the relaxed crystal held. 14 runs were made, in cells of up to 40 atoms. The k-meshes have 24 to 45 points.", "The Curie–Weiss temperature is much rougher than an ordering temperature, and can have the wrong sign where couplings compete.", "A coupling's neighbours are the number of such pairs that an atom of its first site has, on average.", "With the same couplings, quantum spins S would have mean-field and Curie–Weiss temperatures (S + 1)/S times as large as these classical ones.", "With a U the couplings and magnons may still be too strong. Classical spins order too low, which can hide that in the temperature.", "The remaining notes are on the crystal's structure and ground state.", "In our tests on oxides of divalent Mn or Ni, the gap in r²SCAN with a U was mostly too narrow, by up to 1.8 eV.", "r²SCAN+U can choose the wrong magnetic order, or give one to a crystal that really has none."], "caution": "The crystal's structure or ground state is in some doubt; see the notes after the results.", "values": {"curie_temperature_K": 6.2, "mean_field_temperature_K": 23, "curie_weiss_temperature_K": 23, "model_keeps_the_order": true, "magnon_bandwidth_meV": 12, "spin_wave_stiffness_meV_Å2": 5.4, "exchange_stiffness_pJ_per_m": 0.04, "mean_spins_with_what_they_induce_μB": {"Ni": 2.0}, "chief_couplings": [{"pair": "Ni–Ni", "distance_Å": 2.99, "neighbours": 2, "J_meV": 2.8}, {"pair": "Ni–Ni", "distance_Å": 5.4, "neighbours": 2, "J_meV": -0.01}, {"pair": "Ni–Ni", "distance_Å": 7.05, "neighbours": 4, "J_meV": 0.07}, {"pair": "Ni–Ni", "distance_Å": 7.44, "neighbours": 4, "J_meV": -0.01}]}, "structure": {"cell": {"a": 10.968, "b": 8.862, "c": 5.397, "beta": 113.33}, "sites": [["Ca", "4e", 0, 0.1874, 0.25], ["Ni", "4e", 0, 0.5726, 0.25], ["Ti", "8f", 0.2311, 0.103, 0.8646], ["O", "8f", 0.1048, 0.4045, 0.1596], ["O", "8f", 0.1373, 0.0046, 0.0466], ["O", "8f", 0.1532, 0.2822, 0.7548]], "relaxed_in": "r²SCAN+U (U = 2.4 eV on Ni and 1.4 eV on Ti)", "starting_structure": "a calculated one from the Open Quantum Materials Database"}, "ground_state": {"method": "r²SCAN+U", "program": "dft", "energy_above_hull_meV_per_atom": 63, "magnetic_order": "ferromagnetic", "kind_of_order_is_decided_in_this_method": false}, "notes_on_the_results": {"notes": ["They are fitted to E = −Σ J e·e over pairs of unit vectors, so a positive J favours parallel spins. There are 5 couplings, out to 7.4 Å, which take in those of longer bonds. Of the couplings, 1 is too small to tell from none, and taken as none. The fit misses the energies by 0.01 meV per spin, where those energies span 5.9 meV per spin.", "All of one atom's couplings add up to: Ni +5.83 meV.", "In the model this order is stable against every small turn, so no spiral, canting or other order lies lower.", "The magnons are from linear spin-wave theory without anisotropy. Their stiffness is the geometric mean of three principal values that run from 2.5 to 21 meV Å².", "The remaining notes are on the crystal's structure and ground state.", "The crystal's relaxation moved far from the starting structure.", "The magnetic order is undecided, since the lowest states are too close to rank with confidence."]}, "run_times": {"this_property": ["r²SCAN+U single point, 2 runs (20 atoms, 45 k-points, spin-polarised): 20 to 29 s each on 4 vCPUs (AMD EPYC).", "r²SCAN+U single point, 12 runs (40 atoms, spin-polarised): from 13 s to 33 s (both of those: 24 k-points) on 16 vCPUs (AMD EPYC), summing to 4.7 min.", "UppASD, classical Heisenberg Monte Carlo temperature scan with the model's ground state and spin waves (2 spins and 12 couplings per cell, supercells of some thousands of spins): 20 s on 16 vCPUs (AMD EPYC).", "Together these used 84 vCPU-minutes."]}}